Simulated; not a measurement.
{"formula": "LiSrPu2N4", "space_group": "Cmcm", "property": "relaxed structure and formation energy", "method": {"name": "r²SCAN", "program": "dft", "known_error": "On compounds of Pa to Cm in our tests, with or without rVV10, it missed over 50 measured formation enthalpies by 0.07 to 0.08 eV per atom and 147 volumes by 2.2% on average."}, "notes": ["A learned potential took the relaxation's first steps, and DFT finished it. No distortion of lower symmetry was looked for, except any that an order of spins or orbitals brings, so the crystal may be unstable against one.", "The values with spin–orbit coupling rest on a further run, with no atom moved and the spins started along c. All the others leave it out. With Pa to Cm we haven't tested the coupling's effect on the formation energy against measurement, and it can differ much between functionals and between programs.", "The hull is built from a list of measured and predicted phases of these elements, in the same method. Most of those were relaxed by a learned potential and then loosely by DFT, which in a few left the potential's cell as it was.", "In our tests the cohesive energies of Th to Cm missed by up to 1 eV per atom.", "The density takes Pu's mass number as 244.", "A label such as N1 counts that element's sites, in the structure's order.", "The formation energy is relative to bcc Li, fcc Sr (ferromagnetic in r²SCAN, unlike the real metal; the moments lower that metal by about 8 meV per Sr atom), distorted δ-Pu (not its usual form, antiferromagnetic in r²SCAN, unlike the real metal) and N₂ molecules.", "Our list of phases has no other structure of this formula, so none was compared.", "A partly filled 5f shell has several states in r²SCAN, and a calculation can end in one that is up to 0.1 eV per atom above the lowest, with another gap and another ranking of the magnetic orders. In our tests, r²SCAN's volumes for metals with moments on plutonium ran from 6% too small to 10% too large.", "The moments on plutonium are the spins alone, without the orbital moment, which opposes the spin and is usually as large or larger. The real moments on plutonium, and their order, may be quite different, and in many such metals they vanish.", "Plutonium has no stable isotope, so this crystal is radioactive.", "r²SCAN can give a metal moments that are too large, or that the real one lacks, and can choose the wrong order."], "caution": "Some of these results are doubtful; see the notes after them.", "values": {"formation_energy_eV_per_atom": -1.224, "energy_above_hull_meV_per_atom": 0, "cohesive_energy_eV_per_atom": 4.85, "band_gap_eV": 0.0, "states_at_fermi_level_per_eV_per_atom": 0.2, "unenhanced_sommerfeld_coefficient_mJ_per_K2_per_mol_of_atoms": 0.48, "density_g_per_cm3": 9.27, "volume_Å3_per_atom": 14.3, "magnetic_order": "antiferromagnetic", "kind_of_order_is_decided_in_this_method": false, "net_moment_μB_per_formula_unit": 0.0, "formation_energy_with_spin_orbit_eV_per_atom": -1.271, "band_gap_with_spin_orbit_eV": 0.0, "states_at_fermi_level_with_spin_orbit_per_eV_per_atom": 0.34, "dimensions_of_bonding": 3, "is_polar": false, "nearest_neighbours_Å": {"Li–N": 1.94, "Pu–N": 2.2, "Sr–N": 2.68}, "neighbours": {"Li": "4 N (2 at 1.94 and 2 at 2.08 Å) [LiN₄ tetrahedron, angles 105 to 119°]", "Sr": "8 N (2 at 2.68, 4 at 2.95 and 2 at 3.03 Å)", "Pu": "6 N at 2.20 to 2.43 Å, 2 Li at 2.83 Å and 5 Pu (1 at 3.32, 2 at 3.48 and 2 at 3.54 Å) [PuN₆ octahedron, uneven bonds, angles 80 to 99°]", "N1": "4 Pu at 2.43 Å and 2 Sr at 3.03 Å", "N2": "2 Li at 2.08 Å, 2 Pu at 2.25 Å and 2 Sr at 2.68 Å", "N3": "1 Li at 1.94 Å, 3 Pu (1 at 2.20 and 2 at 2.33 Å) and 2 Sr at 2.95 Å"}, "shortest_distances_of_other_pairs_Å": {"Li–Sr": 3.1, "Li–Li": 3.54, "Sr–Sr": 3.54, "Sr–Pu": 3.76}, "lowest_mixture_of_other_formulas": [{"formula": "LiPuN2", "space_group": "I4_1/amd", "share_of_atoms": 0.5, "formation_energy_eV_per_atom": -1.102, "structure_is_by_analogy": true}, {"formula": "SrPuN2", "space_group": "R-3m", "share_of_atoms": 0.5, "formation_energy_eV_per_atom": -1.328, "structure_is_by_analogy": true}], "energy_above_that_mixture_meV_per_atom": -9}, "structure": {"cell": {"a": 3.543, "b": 11.473, "c": 11.262}, "sites": [["Li", "4c", 0, 0.1714, 0.25], ["Sr", "4c", 0, 0.9014, 0.25], ["Pu", "8f", 0, 0.3673, 0.5582], ["N", "4a", 0, 0, 0], ["N", "4c", 0, 0.5771, 0.25], ["N", "8f", 0, 0.2571, 0.1016]], "relaxed_in": "r²SCAN", "before_relaxation": {"source": "a calculated one from the Alexandria database", "space_group": "Cmcm", "cell": {"a": 3.528, "b": 11.391, "c": 11.277}, "sites": [["Li", "4c", 0, 0.1694, 0.25], ["Sr", "4c", 0, 0.9, 0.25], ["Pu", "8f", 0, 0.3684, 0.559], ["N", "4a", 0, 0, 0], ["N", "4c", 0, 0.5759, 0.25], ["N", "8f", 0, 0.2559, 0.0995]]}}, "notes_on_the_results": {"notes": ["The states at the Fermi level are averaged over about 0.1 eV. Its bands overlap so little that this average may be what gives it most of them, so they and the Sommerfeld coefficient are only rough.", "Through its 4 N, Li shares edges with 3 Sr and 4 Pu, and corners with 2 Li (Li–N–Li 117°), 2 Sr and 2 Pu. Through its 8 N, Sr shares faces with 2 Sr, edges with 3 Li and 10 Pu, and corners with 2 Li, 2 Sr and 4 Pu. Through its 6 N, Pu shares edges with 2 Li, 5 Sr and 5 Pu, and corners with 1 Li, 2 Sr and 3 Pu (Pu–N–Pu 147 to 180°).", "The relaxed crystal is itself among the listed phases, one from Alexandria.", "The magnetic order is undecided, since the lowest states are too close to rank with confidence.", "It has no gap, as the valence and conduction bands overlap, by at least 0.13 eV. DFT can miss strong correlation in the 5f bands of plutonium, so the real states at the Fermi level may be quite different.", "With spin–orbit coupling it has no gap, as the valence and conduction bands overlap by at least 0.22 eV. Without it there is none, as they overlap by at least 0.13 eV. The two overlaps come from different k-points, so a change in them needn't all be the coupling's."]}, "run_times": {"relaxation_and_ground_state": ["The learned potential PET-OMat, first guess at the structure, which DFT may not use (16 atoms): 8 s on 4 vCPUs (AMD EPYC).", "r²SCAN single point (16 atoms, 48 k-points, spin-polarised): 42 s on 4 vCPUs (AMD EPYC).", "r²SCAN single point, 17 runs (spin-polarised): from 22 s (16 atoms, 192 k-points, light settings) to 11 min (32 atoms, 240 k-points) on 16 vCPUs, summing to 36 min.", "r²SCAN relaxation, 3 runs (spin-polarised): from 94 s (16 atoms, 192 k-points, 8 steps) to 16 min (16 atoms, 192 k-points, 13 steps) on 16 vCPUs, summing to 23 min.", "r²SCAN relaxation (32 atoms, 80 k-points, spin-polarised, 11 steps): 27 min on 32 vCPUs (AMD EPYC).", "r²SCAN relaxation, with its SCF unconverged (32 atoms, 80 k-points, spin-polarised): 5.7 min on 16 vCPUs (Intel Xeon).", "r²SCAN single point with band energies, 3 runs (32 atoms, 240 k-points, spin-polarised): from 5.0 min (bands at 7 k-points) to 8.5 min (bands at 107 k-points) on 32 vCPUs (AMD EPYC), summing to 20 min.", "r²SCAN single point with density of states (32 atoms, 48 k-points, 384-point k-mesh for the density of states, spin-polarised): 1.9 min on 16 vCPUs (AMD EPYC).", "r²SCAN+SOC single point with density of states (32 atoms, 48 k-points, 384-point k-mesh for the density of states): 21 min on 16 vCPUs (AMD EPYC).", "r²SCAN+SOC single point with band energies (32 atoms, 48 k-points, bands at 15 k-points): 11 min on 16 vCPUs (AMD EPYC).", "Together these used 51 vCPU-hours."]}}